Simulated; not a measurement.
{"molecule": "IrMe(CO)4", "what": "How tetracarbonyl(methyl)iridium ionises, takes up an electron and breaks into ions, in the gas", "formula": "C5H3IrO4", "ligands": {"Me": "methyl", "CO": "carbonyl"}, "about": "Each species is calculated as one molecule in vacuum, in its lowest form found. Molecules are chosen to fill series, and some have never been made.", "series": ["The ions of MMe(CO)4, in the gas", "The ions of Ir(CO)4X, in the gas", "The ions of IrMe(CO)ₙ, in the gas", "Ions by the loss of Me from MMe(CO)4, in the gas", "Ions by the loss of X from Ir(CO)4X, in the gas", "Ions by the loss of Me from IrMe(CO)ₙ, in the gas", "Ions by the loss of CO from MMe(CO)4, in the gas", "Ions by the loss of CO from Ir(CO)4X, in the gas", "Ions by the loss of CO from IrMe(CO)ₙ, in the gas"], "method": {"program": "PySCF 2.15.1, with density fitting. Our own code converges most of its orbitals, by direct minimisation, moves the atoms, and does some of its sums in a faster order.", "structures": "Relaxed in ωB97X-D3(BJ) and def2-TZVP (def2-SVP on C and H past 12 atoms), with core potentials beyond Kr, and with diffuse s and p functions for an anion. Differences of its forces gave the harmonic vibrations. Hirshfeld's charges and spins rest on spherical, spin-restricted Hartree–Fock atoms in their ground configurations, with fractional fillings.", "search": "A neutral's shapes, conformers and spins were searched with the learned potential OrbMol-v2, and then with DFT. Each ion was relaxed in its likely spins, first in def2-SVP, from the neutral's structure, from forms that the potential proposed and, with up to 8 atoms, from stretched and bent ones. It's the lowest form that any start reached, even if its bonds changed. Other isomers weren't searched for, and may lie lower. A second search for IrMe(CO)4⁻ started with a neutral ligand pulled off. For IrMe(CO)4⁻, a low form with other bonds that the search had passed over was then tried in ωB97M-V. Whatever its spin, such a further form is given only if, with the shared terms, it's over 0.05 eV below the first in ωB97M-V, and below it in another functional too.", "energies": "Differences of single points on those structures, with all electrons and scalar relativity (X2C), in x2c-TZVPPall with diffuse s, p and d functions (on H, x2c-TZVPall with a diffuse s). Each electronic state is the lowest found in ωB97X-D3(BJ), and the other methods start from it. Open shells are unrestricted, and so is a singlet where that was found to lower it. The main method is ωB97M-V, whose VV10 term is added after convergence, and B2GP-PLYP is a double hybrid. Each species has the spin that is lowest in ωB97M-V, unless all three other functionals put another lower. PBE0, and r²SCAN more so, tend to spread a hole or an extra electron too widely, which makes such ions too stable. An anion counts only if it holds its electron, in ωB97M-V and at its own structure, since the energy of one that doesn't depends on the basis.", "shared_terms": "Every method's value includes the same spin–orbit shift, from two-component X2C with Boettger's screening, in a split-valence basis, with 30% exact and 70% non-collinear Slater exchange, whose spin part is scaled where a transition metal's spin would otherwise change. In tests that scaling itself lowered a state by up to 0.14 eV (2% of an ionisation energy), and which states had it isn't recorded. The shift can also miss much of a degenerate level's lowering, which matters most in small radicals of heavy metals. Adiabatic values and thresholds are for 0 K, with the same unscaled zero-point energies. Vertical ones have none. An affinity is positive where the anion lies below the neutral.", "neutrals_whose_search_was_refined_in_PBE0-D3(BJ)_in_dft": ["Ir(CO)4", "CH3", "CO"]}, "checks_against_measurements": ["On 24 measured vertical ionisation energies of transition metals' compounds (d⁰ and d¹⁰ halides and oxides, metallocenes and two carbonyls), ωB97M-V is off by a mean of 0.22 eV (2.3%), which passes the limit of 5% that was set beforehand, as do its trends. It had no case like this one, so this counts as unchecked.", "On 23 measured adiabatic ionisation energies of transition metals' compounds (small oxides, carbonyls, Cp compounds and three monofluorides), ωB97M-V is off by a mean of 0.22 eV (2.9%), which passes the limit of 5% that was set beforehand, as do its trends. It had no case like this one, so this counts as unchecked.", "On 36 measured adiabatic electron affinities of transition metals' compounds (mostly oxides and carbonyls, with only two halides), ωB97M-V is off by a mean of 0.20 eV (9.8%), which passes the limit of 12% that was set beforehand, as do its trends. It had no case like this one, so this counts as unchecked.", "On 14 measured vertical detachment energies (two thirds of them of metal halides' closed-shell anions), ωB97M-V is off by a mean of 0.13 eV (2.7%), but that is too few to judge. It gave no value for 1 more. Its mean signed error is -2.0%, and its largest is 0.22 eV. Its differences between related molecules are 17% off, and 5 of the 5 that are clearly not zero have the right sign. The other methods' mean errors are PBE0-D3(BJ) 11.1% on 14, r²SCAN-D4 15.0% on 14, B2GP-PLYP-D3(BJ) 5.4% on 14, CCSD(T) 1.2% on 14.", "On 16 measured thresholds of dissociative ionisation (of halomethanes, three hydrides and three carbonyls), ωB97M-V is off by a mean of 0.25 eV (2.1%), which passes the limit of 3% that was set beforehand, as do its trends. It had no case like this one, so this counts as unchecked.", "Vertical affinities and the other thresholds have no check of their own."], "check_of_the_search": "120 of these molecules, of up to 25 atoms, were drawn at random and calculated again from other starts, with twice the search. Of 63 main-group ones, 59 kept their ionisation energies and adiabatic affinity within 0.05 eV (about 0.5% of an ionisation energy), and in 1 a value changed by over 0.2 eV or only one search found the ion. Of 57 with a transition metal, 54 kept their ionisation energies and adiabatic affinity within 0.05 eV (about 0.5% of an ionisation energy), and in none a value changed by over 0.2 eV or only one search found the ion.", "check_in_a_second_code": "Psi4 1.11 repeated ωB97M-V's single points for 56 small molecules drawn at random, from its own first guess and with no search for the electronic state. Of 99 adiabatic ionisation energies and affinities, 88 agree within 0.02 eV (about 0.2% of an ionisation energy, or 1% of an affinity), and 9 differ by over 0.1 eV. In 8 of those Psi4's total energies are the higher, as they would be if it stopped in a higher state. The median difference is 0.3 meV. ", "doubts": ["Some of these results are doubtful; see the notes after them."], "ionisation": {"vertical_ionisation_energy": {"eV": {"ωB97M-V": 8.8, "PBE0-D3(BJ)": 8.9, "r²SCAN-D4": 8.91, "B2GP-PLYP-D3(BJ)": 9.02}, "agreement": "They agree on its sign, and span 0.22 eV (2% of ωB97M-V's).", "of_which_eV": {"spin–orbit": -0.17}}, "adiabatic_ionisation_energy": {"eV": {"ωB97M-V": 7.83, "PBE0-D3(BJ)": 8.0, "r²SCAN-D4": 8.1, "B2GP-PLYP-D3(BJ)": 8.11}, "agreement": "They agree on its sign, and span 0.28 eV (4% of ωB97M-V's).", "of_which_eV": {"zero-point": 0.0, "spin–orbit": 0.0}}, "the_ion's_relaxation_from_the_neutral's_structure_in_ωB97M-V_eV": -1.14, "the_orbital_that_is_emptied_in_ωB97M-V": {"percent_on": {"Ir 5d": 49, "C 2p": 19, "O 2p": 15, "C 2s": 12, "beyond the free atoms' filled and partly filled shells": 5}, "rms_radius_Å": 1.8, "without_that_electron_it_is_a": "doublet"}}, "attachment": {"adiabatic_electron_affinity": {"eV": {"ωB97M-V": 0.43, "PBE0-D3(BJ)": 0.65, "r²SCAN-D4": 0.8, "B2GP-PLYP-D3(BJ)": 0.48}, "agreement": "They agree on its sign, and span 0.37 eV (86% of ωB97M-V's).", "of_which_eV": {"zero-point": 0.09, "spin–orbit": -0.01}}, "anion's_vertical_detachment_energy": {"eV": {"ωB97M-V": 1.68, "PBE0-D3(BJ)": 1.88, "r²SCAN-D4": 1.9, "B2GP-PLYP-D3(BJ)": 1.63}, "agreement": "They agree on its sign, and span 0.27 eV (16% of ωB97M-V's).", "of_which_eV": {"spin–orbit": 0.0}}, "the_extra_electron's_orbital_in_the_relaxed_anion_in_ωB97M-V": {"percent_on": {"C 2p": 54, "O 2p": 24, "Ir 5d": 10, "C 2s": 7, "beyond the free atoms' filled and partly filled shells": 5}, "rms_radius_Å": 2.1, "without_that_electron_it_is_a": "singlet"}, "notes": ["At the neutral's structure, IrMe(CO)4⁻ isn't bound in these calculations, so no vertical affinity is given."]}, "breaking": {"a_threshold_is": "The least energy that an electron has to bring, for two parts at rest in their lowest forms. An ion can appear later than that, since no barrier or rate of breaking is calculated, and attachment happens only at the molecule's resonances, which aren't calculated either. A negative threshold means that the step gives out energy. To break a bond into neutrals or an ion pair, an electron usually has to excite the molecule first, which can take several eV more than the energy given. Only the breaks that are listed were calculated, and another, such as one within a ligand or the loss of H2 or HX, may need less.", "breaks": [{"parts": [{"species": "Ir(CO)4", "name": "tetracarbonyliridium", "spins": {"Ir(CO)4": "doublet", "Ir(CO)4⁺": "singlet", "Ir(CO)4⁻": "singlet"}, "in_ωB97M-V_eV": {"adiabatic ionisation energy": 6.68, "adiabatic electron affinity": 2.8}}, {"species": "CH3", "name": "methyl radical", "spins": {"CH3": "doublet", "CH3⁺": "singlet", "CH3⁻": "singlet"}, "in_ωB97M-V_eV": {"adiabatic ionisation energy": 9.74, "adiabatic electron affinity": 0.05}}], "thresholds": [{"bond dissociation energy at 0 K": "IrMe(CO)4 → Ir(CO)4 + CH3", "eV": {"ωB97M-V": 2.37, "PBE0-D3(BJ)": 2.21, "r²SCAN-D4": 2.08, "B2GP-PLYP-D3(BJ)": 2.38}, "agreement": "They agree on its sign, and span 0.30 eV (13% of ωB97M-V's).", "of_which_eV": {"zero-point": -0.21, "spin–orbit": 0.04}}, {"dissociative ionisation": "e⁻ + IrMe(CO)4 → Ir(CO)4⁺ + CH3 + 2 e⁻", "eV": {"ωB97M-V": 9.05, "PBE0-D3(BJ)": 9.2, "r²SCAN-D4": 9.28, "B2GP-PLYP-D3(BJ)": 9.2}, "agreement": "They agree on its sign, and span 0.23 eV (3% of ωB97M-V's).", "of_which_eV": {"zero-point": -0.18, "spin–orbit": 0.09}, "dissociation_energy_of_IrMe(CO)4⁺_into_these_in_ωB97M-V_eV": 1.22}, {"dissociative ionisation": "e⁻ + IrMe(CO)4 → Ir(CO)4 + CH3⁺ + 2 e⁻", "eV": {"ωB97M-V": 12.11, "PBE0-D3(BJ)": 12.2, "r²SCAN-D4": 12.23, "B2GP-PLYP-D3(BJ)": 12.15}, "agreement": "They agree on its sign, and span 0.12 eV (1% of ωB97M-V's).", "of_which_eV": {"zero-point": -0.17, "spin–orbit": 0.04}, "dissociation_energy_of_IrMe(CO)4⁺_into_these_in_ωB97M-V_eV": 4.28}, {"dissociative attachment": "e⁻ + IrMe(CO)4 → Ir(CO)4⁻ + CH3", "eV": {"ωB97M-V": -0.43, "PBE0-D3(BJ)": -0.7, "r²SCAN-D4": -0.98, "B2GP-PLYP-D3(BJ)": -0.8}, "agreement": "They agree on its sign, and span 0.55 eV (128% of ωB97M-V's).", "of_which_eV": {"zero-point": -0.23, "spin–orbit": 0.0}, "dissociation_energy_of_IrMe(CO)4⁻_into_these_in_ωB97M-V_eV": -0.01}, {"dissociative attachment": "e⁻ + IrMe(CO)4 → Ir(CO)4 + CH3⁻", "eV": {"ωB97M-V": 2.32, "PBE0-D3(BJ)": 2.28, "r²SCAN-D4": 2.21, "B2GP-PLYP-D3(BJ)": 2.42}, "agreement": "They agree on its sign, and span 0.21 eV (9% of ωB97M-V's).", "of_which_eV": {"zero-point": -0.24, "spin–orbit": 0.04}, "dissociation_energy_of_IrMe(CO)4⁻_into_these_in_ωB97M-V_eV": 2.75}, {"ion pair": "e⁻ + IrMe(CO)4 → Ir(CO)4⁺ + CH3⁻ + e⁻", "eV": {"ωB97M-V": 9.0, "PBE0-D3(BJ)": 9.27, "r²SCAN-D4": 9.41, "B2GP-PLYP-D3(BJ)": 9.25}, "agreement": "They agree on its sign, and span 0.41 eV (5% of ωB97M-V's).", "of_which_eV": {"zero-point": -0.21, "spin–orbit": 0.09}}]}, {"parts": [{"species": "IrMe(CO)3", "name": "tricarbonyl(methyl)iridium", "spins": {"IrMe(CO)3": "singlet", "IrMe(CO)3⁺": "doublet", "IrMe(CO)3⁻": "doublet"}, "in_ωB97M-V_eV": {"adiabatic ionisation energy": 8.24, "adiabatic electron affinity": 1.18}}, {"species": "CO", "name": "carbon monoxide", "spins": {"CO": "singlet", "CO⁺": "doublet"}, "in_ωB97M-V_eV": {"adiabatic ionisation energy": 14.21}, "notes": ["No form of CO⁻ was found that holds its electron and lies less than 1 eV above CO, in ωB97X-D3(BJ) and without zero-point energy."]}], "thresholds": [{"bond dissociation energy at 0 K": "IrMe(CO)4 → IrMe(CO)3 + CO", "eV": {"ωB97M-V": 0.83, "PBE0-D3(BJ)": 1.05, "r²SCAN-D4": 1.15, "B2GP-PLYP-D3(BJ)": 0.98}, "agreement": "They agree on its sign, and span 0.32 eV (39% of ωB97M-V's).", "of_which_eV": {"zero-point": -0.1, "spin–orbit": 0.07}}, {"dissociative ionisation": "e⁻ + IrMe(CO)4 → IrMe(CO)3⁺ + CO + 2 e⁻", "eV": {"ωB97M-V": 9.07, "PBE0-D3(BJ)": 9.51, "r²SCAN-D4": 9.76, "B2GP-PLYP-D3(BJ)": 9.64}, "agreement": "They agree on its sign, and span 0.69 eV (8% of ωB97M-V's).", "of_which_eV": {"zero-point": -0.08, "spin–orbit": -0.07}, "dissociation_energy_of_IrMe(CO)4⁺_into_these_in_ωB97M-V_eV": 1.24}, {"dissociative ionisation": "e⁻ + IrMe(CO)4 → IrMe(CO)3 + CO⁺ + 2 e⁻", "eV": {"ωB97M-V": 15.05, "PBE0-D3(BJ)": 15.02, "r²SCAN-D4": 14.98, "B2GP-PLYP-D3(BJ)": 15.0}, "agreement": "They agree on its sign, and span 0.07 eV (0% of ωB97M-V's).", "of_which_eV": {"zero-point": -0.09, "spin–orbit": 0.07}, "dissociation_energy_of_IrMe(CO)4⁺_into_these_in_ωB97M-V_eV": 7.21}, {"dissociative attachment": "e⁻ + IrMe(CO)4 → IrMe(CO)3⁻ + CO", "eV": {"ωB97M-V": -0.35, "PBE0-D3(BJ)": -0.32, "r²SCAN-D4": -0.34, "B2GP-PLYP-D3(BJ)": -0.25}, "agreement": "They agree on its sign, and span 0.10 eV (29% of ωB97M-V's).", "of_which_eV": {"zero-point": -0.13, "spin–orbit": 0.06}, "dissociation_energy_of_IrMe(CO)4⁻_into_these_in_ωB97M-V_eV": 0.07}, {"ion pair": "e⁻ + IrMe(CO)4 → IrMe(CO)3⁻ + CO⁺ + e⁻", "eV": {"ωB97M-V": 13.86, "PBE0-D3(BJ)": 13.65, "r²SCAN-D4": 13.5, "B2GP-PLYP-D3(BJ)": 13.77}, "agreement": "They agree on its sign, and span 0.36 eV (3% of ωB97M-V's).", "of_which_eV": {"zero-point": -0.13, "spin–orbit": 0.06}}]}], "notes": ["In ωB97M-V the lowest dissociative ionisation here is e⁻ + IrMe(CO)4 → Ir(CO)4⁺ + CH3 + 2 e⁻, at 9.05 eV. It's the lowest in the other methods too.", "In ωB97M-V the lowest dissociative attachment here is e⁻ + IrMe(CO)4 → Ir(CO)4⁻ + CH3, at -0.43 eV. It's the lowest in the other methods too."]}, "structures": [{"species": "IrMe(CO)4", "spin": "singlet", "spins_relaxed": ["singlet", "triplet"], "starts_relaxed": {"by the learned potential": 22, "by DFT": 2}, "in_ωB97X-D3(BJ)": {"parts": [{"part": "Ir", "count": 1, "Hirshfeld_charge_e": 0.04}, {"part": "Me", "count": 1, "distances_Å": {"Ir–C": 2.165}, "Hirshfeld_charge_e": -0.12}, {"part": "CO", "count": 3, "distances_Å": {"Ir–C": 1.947}, "Hirshfeld_charge_e": 0.01}, {"part": "CO", "count": 1, "distances_Å": {"Ir–C": 1.954}, "Hirshfeld_charge_e": 0.04}], "angles_degrees": {"C–Ir–C": [84, 96, 119, 180]}, "zero_point_energy_eV": 1.913, "atoms_Å": "Ir 0.000 0.000 0.000; C 0.659 -0.204 -2.053; H 1.652 0.244 -2.194; H 0.720 -1.263 -2.341; H -0.039 0.295 -2.739; C -1.590 -0.934 -0.623; O -2.495 -1.483 -1.047; C 1.602 -1.026 0.413; O 2.554 -1.628 0.595; C 0.165 1.910 -0.341; O 0.281 3.014 -0.601; C -0.594 0.182 1.852; O -0.939 0.288 2.931"}}, {"species": "IrMe(CO)4⁺", "spin": "doublet", "⟨S²⟩_in_ωB97M-V": 0.75, "starts_relaxed": {"by the learned potential": 22, "by DFT": 2}, "in_ωB97X-D3(BJ)": {"parts": [{"part": "Ir", "count": 1, "Hirshfeld_charge_e": 0.21, "Hirshfeld_spin": 0.66}, {"part": "Me", "count": 1, "distances_Å": {"Ir–C": 2.13}, "Hirshfeld_charge_e": -0.02, "Hirshfeld_spin": 0.04}, {"part": "CO", "count": 3, "distances_Å": {"Ir–C": 1.982}, "Hirshfeld_charge_e": 0.2, "Hirshfeld_spin": 0.09}, {"part": "CO", "count": 1, "distances_Å": {"Ir–C": 2.034}, "Hirshfeld_charge_e": 0.18, "Hirshfeld_spin": 0.04}], "angles_degrees": {"C–Ir–C": [85, 91, 94, 97, 99, 162, 171]}, "zero_point_energy_eV": 1.918, "atoms_Å": "Ir 0.000 0.000 0.000; C 0.828 -0.117 -1.958; H 1.829 0.341 -1.911; H 0.933 -1.153 -2.308; H 0.229 0.428 -2.700; C -1.658 -0.889 -0.624; O -2.576 -1.396 -1.034; C 1.045 -1.648 0.341; O 1.639 -2.592 0.488; C -0.504 1.843 -0.523; O -0.787 2.877 -0.864; C -0.509 0.259 1.952; O -0.766 0.415 3.036"}}, {"species": "IrMe(CO)4⁻", "spin": "doublet", "⟨S²⟩_in_ωB97M-V": 0.76, "starts_relaxed": {"by the learned potential": 18, "by DFT": 4}, "in_ωB97X-D3(BJ)": {"parts": [{"part": "Ir", "count": 1, "Hirshfeld_charge_e": 0.0, "Hirshfeld_spin": 0.17}, {"part": "Me", "count": 1, "distances_Å": {"Ir–C": 2.192}, "Hirshfeld_charge_e": -0.23, "Hirshfeld_spin": 0.06}, {"part": "CO", "count": 2, "distances_Å": {"Ir–C": 1.909}, "Hirshfeld_charge_e": -0.13, "Hirshfeld_spin": 0.02}, {"part": "CO", "count": 1, "distances_Å": {"Ir–C": 1.918}, "Hirshfeld_charge_e": -0.14, "Hirshfeld_spin": 0.05}, {"part": "CO", "count": 1, "distances_Å": {"Ir–C": 2.147}, "Hirshfeld_charge_e": -0.36, "Hirshfeld_spin": 0.69}], "angles_degrees": {"C–Ir–C": [87, 89, 91, 94, 118, 120, 121, 179]}, "zero_point_energy_eV": 1.828, "atoms_Å": "Ir 0.000 0.000 0.000; C 0.624 -0.291 -2.081; H 1.646 0.086 -2.252; H 0.614 -1.359 -2.355; H -0.046 0.238 -2.779; C -1.655 -0.849 -0.426; O -2.636 -1.383 -0.725; C 1.459 -1.102 0.547; O 2.349 -1.784 0.829; C 0.261 1.880 -0.281; O 0.447 2.992 -0.534; C -0.625 0.252 2.038; O -0.991 -0.551 2.830"}}], "notes_on_the_results": {"doubts": ["ωB97M-V lies 0.44 eV outside the other functionals' range for e⁻ + IrMe(CO)4 → IrMe(CO)3⁺ + CO + 2 e⁻, so the main value is unsure. In smaller compounds of transition metals where it did so, CCSD(T) usually lay towards the others."]}, "run_times": ["search over shapes, conformers and spins, with the learned potential OrbMol-v2, 2 runs (11 to 13 atoms): 28 to 35 s each on 4 vCPUs (AMD EPYC).", "ωB97X-D3(BJ) relaxations of a neutral species, with its vibrations, and its single points in four functionals and with spin–orbit coupling, and its ions at that structure, its Hartree–Fock orbitals and its dipole in small fields, in PySCF, 3 runs (9 to 13 atoms): 947 to 1,609 s each on 8 vCPUs (AMD EPYC).", "search over the ions' shapes, conformers and spins, with the learned potential OrbMol-v2, 4 runs (4 to 13 atoms): 24 to 105 s each on 4 vCPUs (AMD EPYC).", "ωB97X-D3(BJ) relaxations of a cation, with its vibrations, and its single points in four functionals and with spin–orbit coupling, in PySCF, 3 runs (9 to 13 atoms): 734 to 1,449 s each on 8 vCPUs (AMD EPYC, Intel Xeon).", "ωB97X-D3(BJ) relaxations of an anion, with its vibrations, and its single points in four functionals and with spin–orbit coupling, in PySCF, 4 runs (9 to 13 atoms): 729 to 2,549 s each on 8 vCPUs (AMD EPYC).", "ωB97X-D3(BJ) relaxations of an anion, in PySCF (13 atoms): 306 s on 16 vCPUs (AMD EPYC).", "ωB97X-D3(BJ) relaxations of a neutral species, with its vibrations, and its single points in four functionals and with spin–orbit coupling, and its ions at that structure, its Hartree–Fock orbitals and its dipole in small fields, in PySCF, 2 runs (2 to 4 atoms): 21 to 35 s each on 4 vCPUs (AMD EPYC).", "ωB97X-D3(BJ) relaxations of a cation, with its vibrations, and its single points in four functionals and with spin–orbit coupling, in PySCF, 2 runs (2 to 4 atoms): 17 to 26 s each on 4 vCPUs (AMD EPYC).", "ωB97X-D3(BJ) relaxations of an anion, with its vibrations, and its single points in four functionals and with spin–orbit coupling, in PySCF (4 atoms): 29 s on 4 vCPUs (AMD EPYC).", "ωB97X-D3(BJ) relaxations of an anion, in PySCF (2 atoms): 14 s on 4 vCPUs (AMD EPYC)."]}